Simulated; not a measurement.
{"formula": "CaIrSiN", "space_group": "P4/nmm", "property": "Mössbauer parameters", "of": {"nucleus": "193Ir"}, "method": {"name": "r²SCAN", "program": "dft", "known_error": "These runs use's own PAW data, which differ from the ground state's."}, "notes": ["Spin–orbit coupling is left out, which can move the gradients at and beside Ir. In our tests it moved some heavy elements' by next to nothing, and Bi's in Bi₂Se₃ by over half."], "values": {"sites": {"Ir": {"isomer_shift_mm_per_s": 0.44, "quadrupole_splitting_mm_per_s": 5.25, "Vzz_1e21_V_per_m2": 34.1, "asymmetry": 0, "Vzz_axis": "along c"}}}, "structure": {"origin_choice": 2, "cell": {"a": 3.918, "c": 8.265}, "sites": [["Ca", "2c", 0.25, 0.25, 0.3591], ["Ir", "2a", 0.75, 0.25, 0], ["Si", "2c", 0.25, 0.25, 0.8412], ["N", "2c", 0.25, 0.25, 0.6386]], "relaxed_in": "r²SCAN", "starting_structure": "a guess, made by putting other elements into another crystal's structure, and relaxing or resizing it with learned potentials"}, "ground_state": {"method": "r²SCAN", "program": "dft", "energy_above_hull_meV_per_atom": 0, "magnetic_order": "none"}, "notes_on_the_results": {"notes": ["The parameters are for atoms at rest. Velocities are for the γ ray of 73 keV. The splitting has the sign of eQVzz, for the ground level's tabulated quadrupole moment Q of +751 mb (Stone, IAEA, INDC(NDS)-0833, 2021).", "By Löwdin's projections in the DFT code, Ir's d orbitals hold 8.18 electrons, and dxy + dx²−y² − (dxz + dyz)/2 − dz² is −0.15, with z along the axis of Vzz. These counts move charge from anions to cations, so they compare only between sites with like neighbours, and to about 0.03 electron. A positive imbalance makes Vzz more positive, but uneven p orbitals, which aren't counted, often outweigh it.", "The isomer shift is against Ir metal, from the density at the nucleus by a straight line that is fitted to the measured shifts of 7 sites. So few sites make the known error itself unsure, and five of them are complex ions, which we calculated in salts of our own choice."]}, "run_times": {"this_property": ["r²SCAN single point with electric field gradients (8 atoms, 3,150 k-points): 84 s on 4 vCPUs (Intel Xeon).", "r²SCAN single point with electric field gradients on a coarser k-mesh as a check (8 atoms, 1,440 k-points): 32 s on 4 vCPUs (Intel Xeon).", "r²SCAN single point (8 atoms, 648 k-points): 11 s on 4 vCPUs (AMD EPYC).", "Together these used 8.5 vCPU-minutes."]}}